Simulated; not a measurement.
{"formula": "Na2SrIrO4", "space_group": "I-4m2", "property": "refractive index and optical absorption", "method": {"name": "r²SCAN by independent particles, moved to HSE06's gap, without excitons, local fields, phonons or spin–orbit coupling", "program": "dft", "known_error": "We have no test on magnets, and in our tests on 54 other crystals with direct gaps over 1.2 eV, it missed the refractive index measured below the gap by 3% on average."}, "notes": ["Spin–orbit coupling, which is left out, may change the gap and this spectrum.", "The onsets share the error of HSE06's gap. In our one test on a magnet of a 4d or 5d metal HSE06's gap was about 2 eV wider than the measured one, and in 44 magnetic insulators of 3d metals it missed by 0.7 eV on average.", "The remaining notes are on the crystal's structure and ground state.", "With spin–orbit coupling a gap in r²SCAN is usually too narrow, so it needn't be nearer the real one than the gap without.", "The magnetic orders were compared without spin–orbit coupling, which is strong on Ir, and can change which is lowest.", "r²SCAN can choose the wrong magnetic order, or give one to a crystal that really has none."], "caution": "Some of these results are doubtful; see the notes after them.", "values": {"refractive_index_at_long_wavelengths": 2.06, "electronic_permittivity": 4.23, "refractive_index_at_589_nm": 2.2, "refractive_index_at_589_nm_by_polarisation": {"across c": 2.36, "along c": 1.83}, "birefringence_at_long_wavelengths": 0.403, "birefringence_at_589_nm": 0.534, "abbe_number": null, "onset_of_direct_absorption_at_1_per_μm_eV": 2.5, "onset_above_band_gap_eV": 0.08, "onset_of_direct_absorption_at_10_per_μm_eV": 2.93, "direct_absorption_at_589_nm_per_μm": 0, "efficiency_of_an_ideal_solar_cell_0.5_μm_thick_by_direct_absorption_percent": 9.9}, "structure": {"cell": {"a": 5.866, "c": 6.552}, "sites": [["Na", "2a", 0, 0, 0], ["Na", "2c", 0, 0.5, 0.25], ["Sr", "2b", 0, 0, 0.5], ["Ir", "2d", 0, 0.5, 0.75], ["O", "8h", 0.2711, 0.7711, 0.25]], "relaxed_in": "r²SCAN", "starting_structure": "a calculated one from the Alexandria database"}, "ground_state": {"method": "r²SCAN", "program": "dft", "energy_above_hull_meV_per_atom": 45, "magnetic_order": "antiferromagnetic"}, "notes_on_the_results": {"notes": ["Every transition is moved up by 1.32 eV, which makes the least direct gap 2.45 eV, as in HSE06. The band gap in HSE06 is 2.42 eV, and without phonons nothing is absorbed between the two.", "The transition across r²SCAN's least direct gap is forbidden or nearly so: its Kane energy 2|p|²/m is under 0.01 eV. The first transition at that point whose mean Kane energy is 1 eV or more lies 2.43 eV higher.", "The polarisations' onsets lie close together: their spread, from where one reaches 1 per μm to where all do, is 0.08 eV.", "Up to 9 eV, the mean ε₂, smoothed by 0.1 eV, has 5 peaks, of which the lowest in energy and the most prominent are 3.1 at 3.0 eV, 6.7 at 4.7 eV, 2.5 at 5.5 eV and 1.9 at 6.0 eV.", "The mean index rises by 0.1938 from 656 to 486 nm, for an Abbe number of 6.2, which doesn't count, since the crystal absorbs at or near those wavelengths.", "Sunlight (AM1.5G) offers 7.2 mA/cm² above the band gap of 2.42 eV, of which a film 500 nm thick on a mirror, with no reflection at its front, absorbs 5.1. With only the radiative loss of a perfect absorber with that gap, a film's efficiency would be 9.9%. That is as uncertain as the absorption near the edge.", "The shift exceeds the gap that it corrects, so the strength of the absorption near the edge is uncertain. Where that absorption is strong, the index is uncertain too, even at long wavelengths. In a magnet one shift for all transitions is crude, and those within an ion's own shell, which colour many such crystals, are missing. If p, d or f levels of Ir form a band edge, spin–orbit coupling mixes them, which can brighten a weak or forbidden transition, though not one that parity forbids.", "The order of its spins splits polarisations that the given structure makes alike, so the spread of the onsets is unsure, and the birefringence may owe something to that order.", "The remaining notes are on the crystal's structure and ground state.", "Without a U, the gap in r²SCAN of a compound with moments on an open d shell can be several times too narrow."]}, "run_times": {"this_property": ["HSE06 single point with band energies (16 atoms, 32 k-points, bands at 2 k-points, spin-polarised): 38 s on 16 vCPUs (Intel Xeon).", "r²SCAN single point with independent-particle optics (16 atoms, 192 k-points, 96-point k-mesh for the optics, 138 bands, k·p interpolation between the k-points, spin-polarised): 64 s on 16 vCPUs (Intel Xeon).", "r²SCAN single point with independent-particle optics (16 atoms, 192 k-points, 1 k-point for the optics, 41 empty bands, spin-polarised): 30 s on 16 vCPUs (Intel Xeon).", "Together these used 35 vCPU-minutes."]}}